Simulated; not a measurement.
{"formula": "Cs2PdBr4Cl2", "space_group": "I4/mmm", "property": "spin–orbit splittings at the band edges", "method": {"name": "r²SCAN with spin–orbit coupling", "program": "dft", "known_error": "In our tests on 11 semiconductors with no atom heavier than tellurium, r²SCAN's split-off energies were typically 5% under the measured ones (in Carrier and Wei, arXiv:cond-mat/0403409), while its gaps are usually too narrow, and its spin splittings have had only one test against measurement (Sakano et al., arXiv:1205.3005)."}, "notes": ["The bands, and so the gap, were made self-consistent with spin–orbit coupling, with no atom moved.", "The crystal has an inversion, which with time reversal keeps every level twofold, so no band's spins are split.", "Coordinates of k are in the reciprocal axes of the conventional cell."], "caution": "The crystal's structure or ground state is in some doubt; see the notes after the results.", "structure": {"cell": {"a": 7.29, "c": 10.654}, "sites": [["Cs", "4d", 0, 0.5, 0.25], ["Pd", "2a", 0, 0, 0], ["Br", "8h", 0.2415, 0.2415, 0], ["Cl", "4e", 0, 0, 0.2197]], "relaxed_in": "r²SCAN+rVV10", "starting_structure": "a calculated one from the Alexandria database"}, "values": {"r²SCAN_gap_without_the_coupling_eV": 0.63, "r²SCAN_gap_with_the_coupling_eV": 0.61, "valence_top_at": "Γ", "conduction_bottom_at": "zone-boundary point k = (0.5, 0.5, 0)", "valence_spin_splitting_meV": 0, "valence_spin_splitting_coefficient_α_eV_Å": 0, "conduction_spin_splitting_meV": 0, "conduction_spin_splitting_coefficient_α_eV_Å": 0}, "ground_state": {"method": "r²SCAN+rVV10", "program": "dft", "energy_above_hull_meV_per_atom": 3, "magnetic_order": "none"}, "notes_on_the_results": {"notes": ["Without the coupling, neither edge is a threefold level that lies clear of the other bands, so no split-off energy is given.", "The remaining notes are on the crystal's structure and ground state.", "In our tests on compounds of Rh, Ir, Pd, Pt or Au with oxygen or a halogen, so narrow a gap in r²SCAN+rVV10 was typically 45 to 65% narrower than HSE06's, which may itself be too wide."]}, "run_times": {"this_property": ["r²SCAN single point, 2 runs (9 atoms): 8 s (75 k-points) and 13 s (5×5×5 k-mesh) on 4 vCPUs (Intel Xeon).", "r²SCAN single point with band energies, 2 runs (9 atoms, 75 k-points): 16 s (bands at 10 k-points) and 20 s (bands at 62 k-points) on 4 vCPUs (Intel Xeon).", "r²SCAN+SOC single point with band energies (9 atoms, 75 k-points, with a search for the band edges over many further k-points): 36 s on 16 vCPUs (Intel Xeon).", "Together these used 13 vCPU-minutes."]}}